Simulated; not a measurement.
{"formula": "Ni5CuZn3", "space_group": "P-62m", "property": "optical response and colour of a metal", "method": {"name": "r²SCAN", "program": "dft", "known_error": "In our tests on 21 metals, its reflectance near 633 nm missed the measured one by 4 percentage points in the median, but by 19 to 28 in copper, TiN and AuAl₂, and in an earlier test by 38 in VN."}, "notes": ["The spectrum is that of independent particles, without local fields or spin–orbit coupling. The free electrons' damping isn't calculated, but taken as 0.1 eV. The transitions between bands are smeared by 0.1 eV, and their lifetimes, which would smooth peaks and dips, are left out.", "A reflectance is a flat surface's at normal incidence, and the colour is that of its mirror reflection in daylight. They and ε are means over polarisations. The film is free-standing and has that mean ε, and the sunlight is AM1.5G. The sphere is far smaller than the wavelength, and a value for a range is a mean over photon energy.", "These are the figures of the magnetic order that is given, and can change much with that order. The plasma energy and colour can be far off if the moments are false.", "The lowest plasmon is taken as the first energy at which ε₁ rises through zero with an ε₂ under 2, or under 5 if that zero is sharp. The strongest peak of energy loss can lie far higher. Over 8 eV ε₁ often grazes zero, so the plasmon can be many eV wide, and another zero could have counted. Its energy hasn't been tested against measurement."], "caution": "The crystal's structure or ground state is in some doubt; see the notes after the results.", "structure": {"cell": {"a": 6.853, "c": 2.526}, "sites": [["Ni", "2c", "1/3", "2/3", 0], ["Ni", "3f", 0.3074, 0, 0], ["Cu", "1b", 0, 0, 0.5], ["Zn", "3g", 0.6363, 0, 0.5]], "relaxed_in": "r²SCAN", "starting_structure": "a calculated one from the Alexandria database"}, "values": {"unscreened_plasma_energy_of_free_electrons_eV": 5.24, "least_unscreened_plasma_energy_over_polarisations_eV": 4.92, "polarisation_of_plasmon_and_onset": "along c", "lowest_plasmon_eV": 13.38, "interband_onset_eV": null, "reflectance_percent": {"450 nm": 46, "550 nm": 60, "633 nm": 64, "650 nm": 65}, "permittivity_at_633_nm": {"ε1": -9.5, "ε2": 16}, "interband_ε2": {"0.5 eV": 51, "0.75 eV": 45, "1 eV": 33, "1.25 eV": 29, "1.5 eV": 25, "2 eV": 15, "3 eV": 9.5, "5 eV": 8.3}, "plasmonic_quality_−ε1/ε2_at_633_nm": 0.59, "colour_CIELAB": {"L*": 81, "a*": 0, "b*": 13, "C*": 13}, "sunlight_absorbed_by_an_opaque_piece_percent": 36, "daylight_through_a_10_nm_film_percent": 31, "width_of_hyperbolic_range_eV": 0.0, "absorption_of_a_small_sphere_in_water_um2_per_um3": {"400 to 700 nm": 22, "700 to 1350 nm": 4.7}, "mean_interband_ε2_from_800_to_2500_nm": 36}, "ground_state": {"method": "r²SCAN", "program": "dft", "energy_above_hull_meV_per_atom": 91, "magnetic_order": "ferromagnetic", "kind_of_order_is_decided_in_this_method": false}, "notes_on_the_results": {"notes": ["The free electrons' plasma energy is 5.24 eV (4.9 across c and 5.8 along c). The plasmon is given for light polarised along c, where the crystal conducts best. That polarisation's ε₁ first rises through zero at 3.40 eV, but with an ε₂ of 8.1 that is too damped to count as a plasmon. The lowest zero that is sharp, or has little loss, is the plasmon at 13.38 eV.", "For light polarised along c, the ε₂ of the transitions between bands is already over 1 at 0.3 eV, the lowest energy that is looked at, so no onset is given. A clear window, in which it stays under 1 just above the plasmon, is looked for only where the plasmon lies under 5 eV.", "The absorption of a small sphere of it in water has no strong, clear peak between 0.5 and 5 eV, but rises to 64 μm² per μm³ by 5 eV. The sphere's plasmon needs ε₁ near −3.5 and a small ε₂.", "From 3.44 eV to 4.67 eV, ε₁ is negative for one polarisation and positive for another, and that is the widest of several such stretches. But to count as hyperbolic it has to be larger in size than ε₂ in both, and no such range is 0.05 eV wide. Within that stretch it comes nearest at 4.08 eV, where ε is −2.5 + 9.0i across c and 3.1 + 9.5i along c.", "The remaining notes are on the crystal's structure and ground state.", "The magnetic order is undecided, since the lowest states are too close to rank with confidence. DFT often gives a metal weak moments that the real one lacks, so this one's may not be real."]}, "run_times": {"this_property": ["r²SCAN single point with independent-particle optics (9 atoms, 1,280 k-points, 135 bands, k·p interpolation between the k-points, spin-polarised): 7.0 min on 4 vCPUs (Intel Xeon)."]}}